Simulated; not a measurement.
{"formula": "BaLuCo4O7", "space_group": "Pna2_1", "property": "refractive index and optical absorption", "method": {"name": "r²SCAN+U by independent particles, moved to HSE06's gap, without excitons, local fields, phonons or spin–orbit coupling", "program": "dft", "known_error": "We have no test on magnets, and in our tests on 54 other crystals with direct gaps over 1.2 eV, it missed the refractive index measured below the gap by 3% on average."}, "notes": ["r²SCAN puts lutetium's filled 4f level too high, so it may form the valence top here or mix into it, where a real crystal's doesn't.", "The onsets share the error of HSE06's gap. In our tests on 44 magnetic insulators of 3d metals, HSE06 missed the measured gap, mostly an edge of absorption, by 0.7 eV on average, and was usually too wide.", "Coordinates of k are in the reciprocal axes of the conventional cell.", "The remaining notes are on the crystal's structure and ground state.", "In our tests on oxides, the gap in r²SCAN with a U missed measured ones by 0.5 eV on average, and was about as often too wide as too narrow.", "r²SCAN+U can choose the wrong magnetic order, or give one to a crystal that really has none."], "caution": "Some of these results are doubtful; see the notes after them.", "values": {"refractive_index_at_long_wavelengths": 2.11, "electronic_permittivity": 4.44, "refractive_index_at_589_nm": 2.26, "refractive_index_at_589_nm_by_polarisation": {"along a": 2.33, "along b": 2.17, "along c": 2.27}, "birefringence_at_long_wavelengths": 0.041, "birefringence_at_589_nm": 0.162, "abbe_number": null, "onset_of_direct_absorption_at_1_per_μm_eV": 1.97, "onset_above_band_gap_eV": 0.02, "onset_of_direct_absorption_at_10_per_μm_eV": 2.0, "direct_absorption_at_589_nm_per_μm": 5.7, "efficiency_of_an_ideal_solar_cell_0.5_μm_thick_by_direct_absorption_percent": 21.9}, "structure": {"cell": {"a": 10.923, "b": 6.227, "c": 10.219}, "sites": [["Ba", "4a", 0.1657, 0.005, 0], ["Lu", "4a", 0.1725, 0.9959, 0.3751], ["Co", "4a", -0.0013, 0.5027, 0.9366], ["Co", "4a", 0.0824, 0.2366, 0.6817], ["Co", "4a", 0.0876, 0.7538, 0.6853], ["Co", "4a", 0.1715, 0.5016, 0.1854], ["O", "4a", 0.0017, 0.4892, 0.7422], ["O", "4a", 0.0092, 0.9934, 0.2393], ["O", "4a", 0.0664, 0.2198, 0.4979], ["O", "4a", 0.1069, 0.7261, 0.4967], ["O", "4a", 0.1648, 0.4572, 0.9976], ["O", "4a", 0.2425, 0.7779, 0.7817], ["O", "4a", 0.2455, 0.2788, 0.7209]], "relaxed_in": "r²SCAN+U (U = 2.3 eV on Co)", "starting_structure": "a calculated one from the Materials Project"}, "ground_state": {"method": "r²SCAN+U", "program": "dft", "energy_above_hull_meV_per_atom": 0, "magnetic_order": "ferrimagnetic"}, "notes_on_the_results": {"notes": ["Every transition is moved up by 1.02 eV, which makes the least direct gap 1.97 eV, as in HSE06. That is also its band gap, to within 0.02 eV.", "The transition across r²SCAN+U's least direct gap, at a point near k = (0, 0.21, 0), is weak: its Kane energy 2|p|²/m is 0.04 eV, as a mean over polarisations (0.01 along a, 0.06 along b and 0.04 along c). That is summed over the 2 transitions within about 0.03 eV of the lowest. The first transition at that point whose mean Kane energy is 1 eV or more lies 2.92 eV higher. But absorption is strong just above that gap, so the transition across the least direct gap doesn't describe the edge.", "Up to 9 eV, the mean ε₂, smoothed by 0.1 eV, has peaks of 1.4 at 2.1 eV and 1.7 at 3.8 eV.", "Light of 589 nm lies above the direct gap, so the index there is the real part of a complex one, which we haven't tested and which can change fast with the wavelength. The mean index doesn't rise from 656 nm to 486, where it is 2.37 and 2.28, so it has no Abbe number.", "Sunlight (AM1.5G) offers 15.8 mA/cm² above the band gap of 1.95 eV, of which a film 500 nm thick on a mirror, with no reflection at its front, absorbs 14.5. With only the radiative loss of a perfect absorber with that gap, a film's efficiency would be 21.9%. That is as uncertain as the absorption near the edge.", "The shift exceeds the gap that it corrects, so the strength of the absorption near the edge is uncertain. Where that absorption is strong, the index is uncertain too, even at long wavelengths. In a magnet one shift for all transitions is crude, and those within an ion's own shell, which colour many such crystals, are missing."]}, "run_times": {"this_property": ["HSE06 single point with band energies (52 atoms, 8 k-points, bands at 5 k-points, spin-polarised): 3.9 min on 32 vCPUs (Intel Xeon).", "r²SCAN+U single point with independent-particle optics (52 atoms, 60 k-points, 30-point k-mesh for the optics, 563 bands, k·p interpolation between the k-points, spin-polarised): 4.5 min on 16 vCPUs (AMD EPYC).", "r²SCAN+U single point with independent-particle optics (52 atoms, 60 k-points, 1 k-point for the optics, 186 empty bands, spin-polarised): 30 min on 16 vCPUs (Intel Xeon).", "Together these used 11 vCPU-hours."]}}